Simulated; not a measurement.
{"formula": "CaMgAu", "space_group": "I4/mmm", "property": "optical response and colour of a metal", "method": {"name": "r²SCAN", "program": "dft", "known_error": "In our tests on 21 metals, its reflectance near 633 nm missed the measured one by 4 percentage points in the median, but by 19 to 28 in copper, TiN and AuAl₂, and in an earlier test by 38 in VN."}, "notes": ["The spectrum is that of independent particles, without local fields or spin–orbit coupling. The free electrons' damping isn't calculated, but taken as 0.1 eV. The transitions between bands are smeared by 0.1 eV, and their lifetimes, which would smooth peaks and dips, are left out.", "A reflectance is a flat surface's at normal incidence, and the colour is that of its mirror reflection in daylight. They and ε are means over polarisations. The film is free-standing and has that mean ε, and the sunlight is AM1.5G. The sphere is far smaller than the wavelength, and a value for a range is a mean over photon energy. The dip is the lowest clear local minimum from 390 to 750 nm, and its place is only rough.", "r²SCAN puts the filled d bands of Au too high, so any transitions from them begin too low, in a true metal by some tenths of an eV.", "The lowest plasmon is taken as the first energy at which ε₁ rises through zero with an ε₂ under 2, or under 5 if that zero is sharp. The strongest peak of energy loss can lie far higher."], "caution": "The crystal's structure or ground state is in some doubt; see the notes after the results.", "values": {"unscreened_plasma_energy_of_free_electrons_eV": 4.82, "least_unscreened_plasma_energy_over_polarisations_eV": 2.85, "polarisation_of_plasmon_and_onset": "across c", "lowest_plasmon_eV": 4.21, "interband_onset_eV": null, "width_of_clear_window_above_plasmon_eV": 0.0, "reflectance_percent": {"450 nm": 71, "550 nm": 78, "633 nm": 77, "650 nm": 76}, "permittivity_at_633_nm": {"ε1": -16, "ε2": 13}, "dip_in_reflectance": {"wavelength_nm": 700, "reflectance_percent": 74}, "interband_ε2": {"0.5 eV": 51, "0.75 eV": 64, "1 eV": 44, "1.25 eV": 29, "1.5 eV": 18, "2 eV": 12, "3 eV": 4.1, "5 eV": 3.8}, "plasmonic_quality_−ε1/ε2_at_633_nm": 1.2, "colour_CIELAB": {"L*": 91, "a*": -3, "b*": 5, "C*": 6}, "sunlight_absorbed_by_an_opaque_piece_percent": 24, "daylight_through_a_10_nm_film_percent": 36, "width_of_hyperbolic_range_eV": 0.0, "absorption_of_a_small_sphere_in_water_um2_per_um3": {"400 to 700 nm": 31, "700 to 1350 nm": 3.2}, "mean_interband_ε2_from_800_to_2500_nm": 41}, "structure": {"cell": {"a": 4.298, "c": 15.502}, "sites": [["Ca", "4e", 0, 0, 0.177], ["Mg", "4c", 0, 0.5, 0], ["Au", "4e", 0, 0, 0.38]], "relaxed_in": "r²SCAN", "starting_structure": "a calculated one from the Alexandria database"}, "ground_state": {"method": "r²SCAN", "program": "dft", "energy_above_hull_meV_per_atom": 37, "magnetic_order": "none"}, "notes_on_the_results": {"notes": ["The free electrons' plasma energy is 4.82 eV (5.5 across c and 2.9 along c). The plasmon is given for light polarised across c, where the crystal conducts best. With the transitions between bands, the lowest plasmon lies at 4.21 eV, where that polarisation's ε₁ rises through zero and ε₂, with the free electrons' part, is 1.9. By axis, the lowest plasmons are: 4.21 eV across c and none under 8 eV (a zero at 0.36 eV is too damped) along c.", "Up to 8 eV, the mean ε₂ of the transitions between bands has a local peak of 4.6 at 5.4 eV. For light polarised across c, the ε₂ of the transitions between bands is already over 1 at 0.3 eV, the lowest energy that is looked at, so no onset is given. It is over 1 at the plasmon, so no clear window, in which it would stay under 1, opens there.", "At 633 nm, depending on the polarisation, it reflects 79% across c and 72% along c, a contrast of 7 points.", "Between 0.5 and 5 eV, a small sphere of it in water absorbs with its most prominent peak at 3.32 eV, where its cross-section for each volume is 156 μm² per μm³ and ε is −3.2 + 1.7i for the polarisation that absorbs most. The sphere's plasmon needs ε₁ near −3.5 and a small ε₂.", "From 0.36 eV to 1.13 eV, ε₁ is negative for one polarisation and positive for another, and that is the widest of several such stretches. But to count as hyperbolic it has to be larger in size than ε₂ in both, and no such range is 0.05 eV wide. Within that stretch it comes nearest at 0.60 eV, where ε is −54 + 72i across c and 22 + 54i along c.", "The remaining notes are on the crystal's structure and ground state.", "The crystal lies 37 meV per atom above another structure of this formula, one from OQMD in space group Pnma."]}, "run_times": {"this_property": ["r²SCAN single point with independent-particle optics (6 atoms, 400 k-points, 200-point k-mesh for the optics, 93 bands, k·p interpolation between the k-points): 66 s on 4 vCPUs (Intel Xeon)."]}}